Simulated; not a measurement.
{"formula": "Cs4Pr6OsI13", "space_group": "C2/m", "property": "Bader charges", "method": {"name": "r²SCAN+rVV10, with Bader's analysis of the density", "program": "our DFT code", "known_error": "In our tests on ten compounds of lanthanides with 4f in the core, our DFT code's charge on the lanthanide was 0.03 to 0.08 e higher than VASP's, and no other element's differed by more."}, "notes": ["Sites are numbered by element in the order of the structure's list, and are given only where an element's atoms differ by 0.05 e or more.", "A Bader charge is not an oxidation state: in a salt it's usually smaller, and in an alloy it also counts how the atoms share the space.", "Our own script averages the atoms' charges, and gives any maximum of the density on a bond between two like atoms of a non-metal or metalloid to those atoms.", "The values leave out spin–orbit coupling.", "The remaining notes are on the crystal's structure and ground state.", "Pr is calculated as trivalent, with its 4f electrons held in the core, so their moment and levels are left out. Its PAW file is pslibrary's, regenerated with an added f projector that was set by agreement with VASP.", "The ground state's values with spin–orbit coupling are our DFT code's without it, plus the changes that VASP finds in r²SCAN, since our DFT code can't add it with our PAW files that hold 4f electrons in the core.", "r²SCAN+rVV10 can choose the wrong magnetic order, or give one to a crystal that really has none."], "caution": "The crystal's structure or ground state is in some doubt; see the notes after the results.", "structure": {"cell": {"a": 14.4, "b": 13.775, "c": 12.367, "beta": 119.82}, "sites": [["Cs", "4g", 0, 0.2856, 0], ["Cs", "4i", 0.3222, 0, 0.2091], ["Pr", "4i", 0.0102, 0, 0.7275], ["Pr", "8j", 0.1602, 0.1452, 0.5852], ["Os", "2c", 0, 0, 0.5], ["I", "2a", 0, 0, 0], ["I", "4h", 0, 0.3304, 0.5], ["I", "4i", 0.3733, 0, 0.7243], ["I", "8j", 0.1663, 0.1668, 0.3259], ["I", "8j", 0.191, 0.164, 0.8623]], "relaxed_in": "r²SCAN+rVV10", "starting_structure": "a calculated one from the Materials Project"}, "values": {"mean_charges_e": {"Cs": 0.84, "Pr": 1.55, "Os": -2.83, "I": -0.75}, "charges_of_unlike_sites_e": {"Pr1": 1.49, "Pr2": 1.57, "I1": -0.79, "I2": -0.73, "I3": -0.77, "I4": -0.76, "I5": -0.75}, "mean_basin_volumes_Å3": {"Cs": 42.5, "Pr": 23.3, "Os": 39.7, "I": 53.1}}, "ground_state": {"method": "r²SCAN+rVV10", "program": "our DFT code", "energy_above_hull_meV_per_atom": 0, "magnetic_order_without_4f_moments": "ferromagnetic", "kind_of_order_is_decided_in_this_method": false}, "notes_on_the_results": {"notes": ["The basins leave out 2% of the cell, where the density is under 0.001 electrons per bohr³.", "The remaining notes are on the crystal's structure and ground state.", "The magnetic order is undecided, since a rougher run with opposed spins, which are slight within the atomic spheres, ended near or below parallel spins and wasn't followed up.", "The ground state's band edges weren't searched for again with spin–orbit coupling, so its gap with that may be too wide.", "In r²SCAN+rVV10, a gap as narrow as this crystal's is often half the real one, or less."]}, "run_times": {"this_property": ["Our DFT code, r²SCAN+rVV10 single point with Bader charges (24 atoms, 36 k-points, spin-polarised): 3.3 min on 16 vCPUs (Intel Xeon)."]}}